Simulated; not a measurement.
{"formula": "BaGa4Te7", "space_group": "Pmn2_1", "property": "Bader charges", "method": {"name": "r²SCAN+rVV10, with Bader's analysis of the density", "program": "our DFT code", "known_error": "In our tests on over 100 crystals, our DFT code's and VASP's mean charges of an element differed by 0.01 e in the median, and by about 0.3 e at most, in perchlorates, where our DFT code's match a calculation with all the electrons."}, "notes": ["Sites are numbered by element in the order of the structure's list, and are given only where an element's atoms differ by 0.05 e or more.", "A Bader charge is not an oxidation state: in a salt it's usually smaller, and in an alloy it also counts how the atoms share the space.", "Our own script averages the atoms' charges, and gives any maximum of the density on a bond between two like atoms of a non-metal or metalloid to those atoms.", "The values leave out spin–orbit coupling.", "The remaining notes are on the crystal's structure and ground state.", "The gap in r²SCAN+rVV10 is typically 20 to 30% too narrow, by our tests.", "With spin–orbit coupling a gap in r²SCAN+rVV10 is usually too narrow, so it needn't be nearer the real one than the gap without."], "caution": "The crystal's structure or ground state is in some doubt; see the notes after the results.", "structure": {"cell": {"a": 16.608, "b": 7.029, "c": 6.74}, "sites": [["Ba", "2a", 0, 0.1447, 0], ["Ga", "4b", 0.1215, 0.6659, 0.334], ["Ga", "4b", 0.2489, 0.179, 0.3481], ["Te", "2a", 0, 0.8646, 0.4677], ["Te", "4b", 0.1111, 0.3154, 0.4547], ["Te", "4b", 0.1111, 0.6908, 0.9491], ["Te", "4b", 0.2394, 0.1839, 0.9528]], "relaxed_in": "r²SCAN+rVV10", "starting_structure": "a calculated one from the Alexandria database"}, "values": {"mean_charges_e": {"Ba": 1.5, "Ga": 0.68, "Te": -0.6}, "charges_of_unlike_sites_e": {"Te1": -0.64, "Te2": -0.62, "Te3": -0.63, "Te4": -0.55}, "mean_basin_volumes_Å3": {"Ba": 32.4, "Ga": 17.5, "Te": 41.6}}, "ground_state": {"method": "r²SCAN+rVV10", "program": "our DFT code", "energy_above_hull_meV_per_atom": 24, "magnetic_order": "none"}, "notes_on_the_results": {"notes": ["The remaining notes are on the crystal's structure and ground state.", "The ground state's band edges weren't searched for again with spin–orbit coupling, so its gap with that may be too wide."]}, "run_times": {"this_property": ["Our DFT code, r²SCAN+rVV10 single point with Bader charges (24 atoms, 60 k-points): 45 s on 16 vCPUs (AMD EPYC)."]}}